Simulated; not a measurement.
{"step": "Sc(Me-amd)Cp2* → Sc(CH3NC(CH3)NCH2)Cp2* + H*", "covered_by": "Sc*, 21 in the cell, or 10.3 a nm²", "abbreviations": {"Me-amd": "N,N'-dimethylacetamidinate, C4H9N2", "Cp": "cyclopentadienyl, C5H5"}, "face": "Al₃Sc(111)", "about": "Part of a network of reactions for the thermal atomic layer deposition of Al3Sc on itself. The slab was cut from the crystal at rev-vdW-DF2's lattice (a = 4.094 Å), and is 7.3 Å thick, with its lowest 50% of atoms held and Al and Sc outermost. In rev-vdW-DF2 it had the lowest surface energy of 9 endings of 5 low-index faces that aren't polar, each in its smallest cell, at chemical potentials midway between those of the film's equilibria with its two neighbouring solids. In rev-vdW-DF2's tests of this slab with Cl, CO and an adatom, a finer k-mesh than the energies' moved an energy of adsorption by up to 0.03 eV (2.3%), a wider cell (where the site was the same) by 0.04 eV (2.8%), and more held layers by 0.11 eV (7.6%), where the percentages are of those energies' mean size.", "method": "Plane-wave PAW DFT in our DFT code. rev-vdW-DF2 made the structures and vibrations, from starts that learned potentials proposed, and r²SCAN+rVV10, optB88-vdW and RPBE are single points on those structures. optB88-vdW is close kin to rev-vdW-DF2, so their agreement shows little. RPBE has no dispersion, so it binds large fragments too weakly, to the slab and to each other. A star marks what is adsorbed. Energies are electronic, with no zero-point energy unless they say so. PET-MAD ran with D3 dispersion. The slab is Al84Sc28, with its lowest 56 atoms held, in a cell of 2.03 nm² by 30 Å, with a dipole correction. Its k-mesh is 2×2 shifted for structures and 2×2 shifted for energies, which are extrapolated from a Gaussian smearing of 0.2 eV. Each energy had a search for lower electronic states. rev-vdW-DF2's also tested for a magnet, and the other methods have spin only where it found one. But r²SCAN+rVV10, which favours magnets, was tried with spin on this layer in any case. In a bond or a structure the slab's atoms are marked (s) and the layer's (l), and z is from the slab's highest atom under the layer alone. Atoms count as bonded within 1.22 times the sum of their covalent radii plus 0.1 Å, and hollows of different stacking aren't told apart. Wavenumbers are with the slab held still, so by the reduced mass the stretch of a bond to one of its atoms is too low, by up to about half where that atom is much the lighter. The layer is held still too, so the stretch of a heavy atom's bond to one of its light atoms can be several times too low. The layer serves as the surface. Its atoms stay near their places in the lowest arrangement found in which all touch the slab, and none of the slab's moves by over about 1.8 Å. Each energy is taken against that layer alone. Whatever the equation names is added to the whole layer. Whether such a layer would form, or last at a process's temperature, isn't tested here. Each reactant and product is at its lowest found, in a cell of its own with the whole layer.", "the_layer_alone_in_rev-vdW-DF2": {"copies_by_their_bonds": {"Sc to 3 Al": 14, "Sc to 1 Sc": 7}, "contacts_of_bonding_length_between_copies": {"Sc–Sc": 63}}, "search": "The learned potential PET-MAD began 18 scans and 40 guesses with the bonds half made, and refined the lowest. DFT tried 2 of its lowest paths, and a lower one may exist. Moves between sites are taken to be faster than the step.", "known_errors": ["Against 15 barriers of small molecules on Ru, Rh, Ir and NiAl, derived from measurements (three are those of functionals that match molecular beams, one of them RPBE), the mean absolute error was 0.41 eV (46% of the mean size) in rev-vdW-DF2, 0.50 (55%) in r²SCAN+rVV10, 0.35 (39%) in optB88-vdW and 0.16 (18%) in RPBE. On average rev-vdW-DF2 put the 7 from the gas 0.56 eV (77%) too low, the 5 splittings on the surface 0.29 eV (31%) too low and the 3 recombinations 0.28 eV (22%) too high. In rev-vdW-DF2, 29 differences between them of over 0.2 eV (0.87 on average) were 58% off, and 86% had the right sign. So rev-vdW-DF2 missed our pass mark (0.2 eV and 25%, with differences under 50% off and 85% right in sign). RPBE met it. Trends between faces are barely tested. No measured case had a halogen, a precursor or a large ligand, or was on Mo or a silicide.", "In all 26 whole reactions that were checked against tabulated enthalpies (of metal halides, carbonyls and RuO₄), all four methods put the way from the gaseous precursor to the film too far uphill, by a mean 1.6 to 1.9 eV a molecule (47% to 57% of the mean size). Their spread doesn't show this error, and how it's shared among the steps is unknown.", "That check is of clean faces. Among spectators only two values were checked, water's binding among O on Ru and CO's barrier to burning among O on Rh (with 0.44 of a layer, against the measured 0.5), and the mean absolute error was 0.18 eV (20% of the mean size) in rev-vdW-DF2, 0.33 (37%) in r²SCAN+rVV10, 0.18 (21%) in optB88-vdW and 0.27 (30%) in RPBE. These are too few for a pass.", "A lower arrangement may exist. A fragment that is no step's reactant has seldom had such a start.", "Of 161 random states and tops on covered faces, a search twice as long from another seed found one lower by over 0.1 eV for 29 (18%), by 1.12 eV at most, and only a higher one for 25. It found one for 1 of the 2 that had none.", "In 14 random cases with no spin in the narrower cells, VASP's r²SCAN+rVV10 gave the saddles' heights over their two ends within 0.008 eV of this program's on average (1.0% of their mean size), and 0.04 eV at worst."], "outcome": "The top is a saddle that was converged on DFT's forces, with a negative curvature along its mode. DFT relaxations from its two sides gave the structures before and after it. Those could stop at 0.05 eV/Å, so either may be a shelf and no true minimum.", "top_above_the_reactants_eV": {"covered": {"rev-vdW-DF2": 0.16, "r²SCAN+rVV10": 0.01, "optB88-vdW": 0.18, "RPBE": 0.16, "range": "0.17 eV, 133% of their mean size (0.17 eV without RPBE)"}, "clean": {"rev-vdW-DF2": 1.26, "r²SCAN+rVV10": 1.34, "optB88-vdW": 1.22, "RPBE": 1.27}}, "top_above_the_free_molecule_eV": {"covered": {"rev-vdW-DF2": -4.02, "r²SCAN+rVV10": -4.15, "optB88-vdW": -4.07, "RPBE": -1.13, "range": "3.02 eV, 90% of their mean size (0.13 eV without RPBE)", "signs": "agree"}, "clean": {"rev-vdW-DF2": 0.01, "r²SCAN+rVV10": 0.04, "optB88-vdW": -0.1, "RPBE": 1.41}}, "rise_of_the_top_from_the_clean_face_eV": {"rev-vdW-DF2": -4.02, "r²SCAN+rVV10": -4.2, "optB88-vdW": -3.97, "RPBE": -2.53, "range": "1.67 eV, 45% of their mean size (0.23 eV without RPBE)", "signs": "agree"}, "rates": {"about": "By transition-state theory, at kT/h over the highest in free energy of the top and the two sides, with no tunnelling, diffusion or count of equivalent paths. Where two fragments meet, a constant is per site, and is to be multiplied by both coverages. The adsorbate's atoms vibrate harmonically on a rigid slab, with imaginary modes and those under 50 cm⁻¹ raised to that, which understates the entropy of what is loosely bound. They leave out the layer's own vibrations and the entropy of its arrangements. The products apart have no energy here, so no rise to them is counted.", "°C": [200, 300, 400], "forward": {"rev-vdW-DF2_zero_point_change_to_the_top_eV": -0.1, "rev-vdW-DF2_prefactor_over_the_top_at_300_°C_per_s": "4.6e+12", "log10_rate_constant_per_s": {"rev-vdW-DF2": [12.0, 12.1, 12.3], "r²SCAN+rVV10": [13.0, 13.1, 13.1], "optB88-vdW": [11.8, 12.0, 12.1], "RPBE": [12.0, 12.2, 12.3], "range": [1.2, 1.1, 1.0], "range_without_RPBE": [1.2, 1.1, 1.0]}}, "from_the_gas": {"about": "Of an ideal gas that is trapped at every collision, and then either leaves or takes this step, on 15 sites a nm².", "collisions_per_site_and_s_at_10_Pa": [5000.0, 4500.0, 4200.0], "log10_chance_per_collision": {"rev-vdW-DF2": [0.0, 0.0, 0.0], "r²SCAN+rVV10": [0.0, 0.0, 0.0], "optB88-vdW": [0.0, 0.0, 0.0], "RPBE": [0.0, 0.0, 0.0], "range": [0.0, 0.0, 0.0], "range_without_RPBE": [0.0, 0.0, 0.0]}}}, "in_rev-vdW-DF2": {"apart": {"Sc(Me-amd)Cp2*": "Sc to 4 Sc; N to 1 Sc (×2); C to 3 Sc (×2); C to 1 Sc (×4); H to 1 Sc (×3); C to 2 Sc (×2)"}, "along_the_path": {"before": {"eV_against_the_top_on_the_structures_mesh": -0.16, "parting_C13–H16_Å": 1.18, "bonded": "Sc to 4 Sc; N to 1 Sc (×2); C to 3 Sc (×2); C to 1 Sc (×4); H to 1 Sc (×3); C to 2 Sc (×2)"}, "top": {"eV_against_the_top_on_the_structures_mesh": 0.0, "parting_C13–H16_Å": 1.52, "bonded": "Sc to 4 Sc; N to 1 Sc (×2); C to 3 Sc (×2); C to 1 Sc (×3); H to 1 Sc (×3); C to 2 Sc (×3); H to 3 Sc"}, "after": {"eV_against_the_top_on_the_structures_mesh": -1.4, "parting_C13–H16_Å": 2.58, "bonded": "Sc to 4 Sc; N to 1 Sc; C to 1 Sc (×3); N to 3 Sc; C to 3 Sc (×2); H to 1 Sc (×4); H to 3 Sc; C to 2 Sc (×2)"}}, "at_the_top": {"bonds_to_the_slab_Å": {"Sc1–Sc(l)": [3.4, 3.45, 3.56, 3.65], "N6–Sc(l)": [2.08], "C7–Sc(l)": [2.47, 2.6, 2.66], "C8–Sc(l)": [2.54], "H10–Sc(l)": [2.25], "N12–Sc(l)": [2.22], "C13–Sc(l)": [2.54, 2.81], "H16–Sc(l)": [2.05, 2.06, 2.2], "C27–Sc(l)": [2.44], "C29–Sc(l)": [2.33, 2.58], "H30–Sc(l)": [2.17], "C31–Sc(l)": [2.38, 2.49, 2.51], "H32–Sc(l)": [2.07], "C33–Sc(l)": [2.33, 2.57], "C35–Sc(l)": [2.46]}, "own_bonds_Å": {"Sc1–N6": 2.29, "C2–N6": 1.47, "Sc1–C7": 2.81, "N6–C7": 1.48, "C7–C8": 1.52, "Sc1–N12": 2.16, "C7–N12": 1.46, "N12–C13": 1.37, "Sc1–C17": 2.48, "Sc1–C19": 2.48, "C17–C19": 1.42, "Sc1–C21": 2.48, "C19–C21": 1.42, "Sc1–C23": 2.49, "C21–C23": 1.42, "Sc1–C25": 2.49, "C17–C25": 1.42, "C23–C25": 1.42, "Sc1–C29": 2.63, "C27–C29": 1.45, "C29–C31": 1.52, "Sc1–H32": 2.21, "C31–H32": 1.24, "C31–C33": 1.52, "C27–C35": 1.39, "C33–C35": 1.45}, "bader_charge_e": "not given, as its basins were doubtful", "work_function_eV": {"the_layer_alone": 3.72, "with_it": 3.41}, "moment_of_the_cell_μB": 0.11, "wavenumbers_cm-1": "804i 39 51 68 87 111 115 124 131 155 166 179 199 214 219 239 261 264 270 277 290 299 313 320 338 360 382 441 475 480 523 540 580 605 606 674 683 689 708 728 751 764 773 777 787 805 816 831 833 863 871 872 916 950 990 1004 1007 1010 1011 1027 1048 1052 1053 1055 1056 1082 1104 1123 1125 1157 1168 1222 1238 1241 1246 1256 1295 1321 1325 1356 1358 1386 1391 1403 1420 1426 1426 1428 1441 1479 1554 2631 2642 2792 2827 2834 2853 2923 2934 2989 3008 3103 3118 3119 3121 3135 3139 3150", "structure_Å": "Sc1 0.00 0.00 5.40; C2 -0.18 -3.33 5.84; H3 -0.13 -4.33 5.36; H4 -1.21 -3.19 6.18; H5 0.47 -3.37 6.73; N6 0.17 -2.24 4.93; C7 1.58 -2.13 4.46; C8 2.55 -3.15 5.03; H9 2.72 -3.04 6.12; H10 3.58 -3.07 4.59; H11 2.20 -4.19 4.85; N12 1.93 -0.74 4.76; C13 3.23 -0.30 4.71; H14 3.39 0.65 5.22; H15 4.04 -1.03 4.94; H16 3.63 0.30 3.37; C17 -0.98 -0.04 7.68; H18 -1.92 -0.56 7.85; C19 -0.84 1.33 7.32; H20 -1.65 2.03 7.15; C21 0.55 1.61 7.21; H22 0.99 2.57 6.95; C23 1.26 0.42 7.51; H24 2.34 0.30 7.51; C25 0.32 -0.60 7.80; H26 0.55 -1.62 8.08; C27 -3.51 0.46 5.37; H28 -3.98 -0.37 5.89; C29 -2.42 0.33 4.42; H30 -1.95 -0.67 4.20; C31 -1.84 1.69 4.08; H32 -0.80 1.94 4.71; C33 -3.00 2.55 4.54; H34 -2.87 3.64 4.67; C35 -3.84 1.81 5.45; H36 -4.63 2.24 6.07; Sc(l) 0.28 2.49 3.03; Sc(l) -0.29 -2.68 2.95; Sc(l) -1.62 0.20 2.24; Sc(l) 1.85 -0.36 2.57; Sc(l) 2.78 -3.49 2.52; Sc(l) 5.17 -0.91 2.77; Sc(l) 3.97 2.22 2.35; Sc(l) -4.62 1.02 3.27; Sc(l) -2.67 3.35 2.38"}}, "notes": ["Sc(Me-amd)Cp2* is bound differently on the clean face (C to 1 Sc (×5)), so the two faces' values are of unlike states.", "Sc(Me-amd)Cp2* is taken as it lands from the gas, with no full bond from its Sc to the slab. A form with one may be much lower, and may be the one in which it lands on another face.", "Past the top further bonds part, to give Sc(CH3NC(CH3)NCH2)(Cp)* + (Cp)* + H*, so the path doesn't end at the equation's products.", "The two faces' tops are bound in unlike ways, so their difference includes a change of path."], "doubts": ["Some of these results are doubtful; see the notes after them."], "notes_on_the_results": {"doubts": ["Sc(Me-amd)Cp2* has a moment in r²SCAN+rVV10 that differs from rev-vdW-DF2's by over 2 μB, so that energy may include the slab's own magnetism.", "Sc(Me-amd)Cp2* had the program's warning on its electronic state: lower energy magnetic state.", "Sc(Me-amd)Cp2* has a ring that lies on the surface, and holds its Sc by only one carbon, so it's well on the way to splitting.", "In rev-vdW-DF2 2 of 5 starts of Sc(Me-amd)Cp2* didn't stay as they were. The lowest of those became ScH(cyclo[CCHCHCHCH])(Me-amd)(Cp)*, 1.56 eV below the given state, which may be short-lived.", "On PET-MAD 38 of 112 starts of Sc(Me-amd)Cp2* broke up, so it may split as it lands. Its state is only the lowest that stayed whole.", "The layer alone has a moment in r²SCAN+rVV10 that differs from rev-vdW-DF2's by over 2 μB, so that energy may include the slab's own magnetism."]}, "run_times": ["a search for a fragment's layers with the learned potential PET-MAD (147 atoms): 5,693 s on 16 vCPUs (Intel Xeon).", "anneals by molecular dynamics, and relaxations with a learned potential, and not DFT (133 atoms): 142 s on one shared H100.", "relaxations with a learned potential, and not DFT (133 atoms): 1 s on one shared H100.", "rev-vdW-DF2 relaxation of a slab in our DFT code, 4 runs (133 atoms): 259 to 1,219 s each on 16 vCPUs (AMD EPYC, Intel Xeon).", "rev-vdW-DF2 single point on a slab in our DFT code, with a search for lower electronic states, 4 runs (133 to 169 atoms): 47 to 2,306 s each on 16 vCPUs (AMD EPYC, Intel Xeon).", "a search for a fragment's poses with the learned potential PET-MAD (169 atoms): 4,027 s on 16 vCPUs (Intel Xeon).", "a search for a step's saddles with the learned potential PET-MAD (169 atoms): 3,775 s on 16 vCPUs (AMD EPYC).", "rev-vdW-DF2 search for a saddle and its ends in our DFT code, with the learned potential PET-MAD choosing the steps (169 atoms): 6,272 s on 16 vCPUs (AMD EPYC).", "r²SCAN+rVV10 single point on a slab in our DFT code, with a search for lower electronic states, 3 runs (133 to 169 atoms): 312 to 6,580 s each on 16 vCPUs (Intel Xeon).", "optB88-vdW single point on a slab in our DFT code, with a search for lower electronic states, 2 runs (133 to 169 atoms): 69 to 2,394 s each on 16 vCPUs (AMD EPYC, Intel Xeon).", "RPBE single point on a slab in our DFT code, with a search for lower electronic states, 2 runs (133 to 169 atoms): 69 to 1,541 s each on 16 vCPUs (AMD EPYC, Intel Xeon).", "rev-vdW-DF2 force constants of an adsorbate by finite differences in our DFT code, 6 runs (169 atoms): 2,671 to 5,238 s each on 16 vCPUs (AMD EPYC, Intel Xeon)."]}